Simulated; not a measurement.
{"formula": "Lu3Al5O12", "space_group": "Ia-3d", "property": "pair of antisites", "of": {"defect": "Al and Lu on each other's sites", "charge": 0}, "method": {"name": "r²SCAN supercell, relaxed in a fixed cell", "program": "dft", "known_error": "It wasn't checked against measurement; in seven tests a larger cell changed it by up to 0.34 eV, and may change it by more where the two atoms aren't neighbours or leave their sites."}, "notes": ["Two nearby atoms of unlike elements, from among Al and Lu, were exchanged in a supercell of 80 atoms that repeats every 10.3 Å, and all atoms were relaxed in the fixed cell.", "Only the neutral defect was calculated, though in a crystal with a gap a charged one may cost less.", "An element's sites are numbered in the order in which the structure lists them.", "The remaining notes are on the crystal's structure and ground state.", "The gap in r²SCAN is typically 20 to 30% too narrow, by our tests."], "structure": {"cell": {"a": 11.898}, "sites": [["Lu", "24c", 0.125, 0, 0.25], ["Al", "16a", 0, 0, 0], ["Al", "24d", 0.375, 0, 0.25], ["O", "96h", 0.0298, 0.0522, 0.6495]], "relaxed_in": "r²SCAN", "starting_structure": "a calculated one from the Materials Project"}, "values": {"energy_to_exchange_two_nearby_atoms_eV": 3.41}, "ground_state": {"method": "r²SCAN", "program": "dft", "energy_above_hull_meV_per_atom": 0, "magnetic_order": "none"}, "notes_on_the_results": {"notes": ["The cheapest pair is Al1–Lu (3.33 Å), whose exchange takes 3.41 eV.", "The mean distance to the atoms that were nearest to each site goes from 1.92 to 2.15 Å with Lu on Al1's site (6 O) and from 2.34 to 2.34 Å with Al on Lu's site (8 O, which end at 1.87 to 3.24 Å). The distances that shorten by 0.4 Å or more, to under 3.6 Å, are 2 Al–O from 2.40 to 1.89 Å, 1 Al–Al from 3.33 to 2.92 Å, 1 Al–Al from 3.64 to 3.06 Å, 1 Al–Al from 3.64 to 3.20 Å, 1 Al–O from 3.80 to 3.19 Å, 1 Al–O from 3.80 to 3.32 Å and 2 more, which may include new bonds. One Al atom moves by 0.7 Å.", "The crystal's gap in r²SCAN is 5.29 eV, and the swap leaves no level deep in it, and no free electrons or holes. Its filled levels lie up to about 0.2 eV above the valence band.", "A learned potential (PET-OMat) gave DFT its first guess. It also pushed the atoms around this pair to look for other minima, and the lowest that it reached in that way led DFT to a higher form. Also relaxed: Al1–Lu (3.33 Å) from a pushed guess, 0.05 eV higher. A further pair was relaxed only with that potential, which puts Al2–Lu (2.97 Å) higher, though it can misrank them."]}, "run_times": {"this_property": ["The learned potential PET-OMat, relaxations of a supercell with an antisite pair (80 atoms, 2 defect positions): 82 s on 16 vCPUs (AMD EPYC).", "r²SCAN relaxation in a fixed cell, 3 runs (80 atoms, 2×2×2 k-mesh): from 31 s to 42 s (both of those: 5 steps) on 16 vCPUs (AMD EPYC), summing to 1.8 min.", "r²SCAN single point, 6 runs (80 atoms): from 40 s (2×2×2 k-mesh, spin-polarised) to 68 s (3×3×3 k-mesh) on 16 vCPUs (AMD EPYC), summing to 5.2 min.", "r²SCAN single point, 2 runs (80 atoms): 15 s (2×2×2 k-mesh) and 28 s (3×3×3 k-mesh) on 4 vCPUs.", "Together these used 2.3 vCPU-hours.", "Its runs, timed or not, include those on the perfect crystal."]}}